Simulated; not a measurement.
{"formula": "K2Pd3Se4", "space_group": "Fddd", "property": "relaxed structure and formation energy", "method": {"name": "r²SCAN+rVV10", "program": "dft", "known_error": "On compounds with a large volume per atom in our tests, it missed measured formation enthalpies by 0.06 eV per atom and volumes by 1.7% on average. Its competing phases and elements may have used one too. Put on one zero, their energies agreed within 0.13 meV per atom in nine of ten, but about one magnetic run in fifty ended in another state."}, "notes": ["A learned potential took the relaxation's first steps, and DFT finished it. No distortion of lower symmetry was looked for, except any that an order of spins or orbitals brings, so the crystal may be unstable against one.", "The hull is built from a list of measured and predicted phases of these elements, in the same method. Most of those were relaxed by a learned potential and then loosely by DFT, which in a few left the potential's cell as it was.", "In our tests the cohesive energies of 22 transition metals missed by 0.4 eV per atom on average, and a compound carries its elements' errors in proportion.", "A label such as Pd1 counts that element's sites, in the structure's order.", "The formation energy is relative to bcc K, fcc Pd (ferromagnetic in r²SCAN+rVV10, unlike the real metal; the moments lower that metal by about 10 meV per Pd atom) and trigonal Se."], "caution": "Some of these results are doubtful; see the notes after them.", "values": {"formation_energy_eV_per_atom": -0.787, "energy_above_hull_meV_per_atom": 0, "cohesive_energy_eV_per_atom": 3.67, "band_gap_eV": 0.9, "gap_is_direct": false, "least_direct_gap_eV": 1.01, "density_g_per_cm3": 5.3, "volume_Å3_per_atom": 24.82, "magnetic_order": "none", "dimensions_of_bonding": 3, "is_polar": false, "nearest_neighbours_Å": {"Pd–Se": 2.46, "K–Se": 3.42}, "neighbours": {"K": "8 Se at 3.42 to 3.69 Å and 6 Pd (2 at 3.67 and 4 at 3.70 Å)", "Pd1": "4 Se at 2.47 Å [PdSe₄ square, angles 85 to 95°]", "Pd2": "4 Se (2 at 2.46 and 2 at 2.47 Å) [PdSe₄ square, angles 85 to 97°]", "Se": "3 Pd (1 at 2.46 and 2 at 2.47 Å) and 4 K at 3.42 to 3.69 Å"}, "shortest_distances_of_other_pairs_Å": {"Pd–Pd": 3.15, "K–K": 3.83}, "lowest_mixture_of_other_formulas": [{"formula": "K2PdSe2", "space_group": "Immm", "share_of_atoms": 0.459, "formation_energy_eV_per_atom": -1.051, "structure_is_from": "the Materials Project"}, {"formula": "Pd17Se15", "space_group": "Pm-3m", "share_of_atoms": 0.309, "formation_energy_eV_per_atom": -0.371, "structure_is_from": "the Materials Project"}, {"formula": "KPd2Se3", "space_group": "R-3m", "share_of_atoms": 0.232, "formation_energy_eV_per_atom": -0.677, "structure_is_by_analogy": true}], "energy_above_that_mixture_meV_per_atom": -33}, "structure": {"origin_choice": 2, "cell": {"a": 6.32, "b": 10.888, "c": 25.973}, "sites": [["K", "16g", 0.125, 0.125, 0.5513], ["Pd", "8a", 0.125, 0.125, 0.125], ["Pd", "16g", 0.125, 0.125, 0.3741], ["Se", "32h", 0.1189, 0.2922, 0.0609]], "relaxed_in": "r²SCAN+rVV10", "before_relaxation": {"source": "a calculated one from the Materials Project", "space_group": "Fddd", "origin_choice": 2, "cell": {"a": 6.358, "b": 11.046, "c": 26.542}, "sites": [["K", "16g", 0.125, 0.125, 0.5511], ["Pd", "8a", 0.125, 0.125, 0.125], ["Pd", "16g", 0.125, 0.125, 0.374], ["Se", "32h", 0.1183, 0.2916, 0.0628]]}}, "notes_on_the_results": {"notes": ["Through its 4 Se, each Pd shares edges with 4 Pd. That count leaves out K.", "An estimate puts this formula's other structure higher. It rests on a stored DFT result in the DFT code's r²SCAN, shifted by a fit to the scale of the DFT code's r²SCAN+rVV10. Only the shift depends on a structure that a learned potential relaxed. The nearest is in space group Fmmm, and is estimated to lie about 5 meV per atom higher.", "The relaxed crystal is itself among the listed phases, one from the Materials Project, and the Materials Project or the COD lists a sample in its space group.", "No moments survive from a start with parallel spins.", "The band gap is indirect, from a point near k = (0.68, 0, 0) to a point near k = (0.25, 0.68, 0). The least direct gap lies at a point near k = (0.27, 0.75, 0.09). Here k is in the reciprocal axes of the conventional cell.", "At its size, the gap in r²SCAN+rVV10 is typically 20 to 40% too narrow, by our tests, and can be under half the real one."]}, "run_times": {"relaxation_and_ground_state": ["r²SCAN+rVV10 single point (18 atoms, 20 k-points, spin-polarised): 27 s on 4 vCPUs (AMD EPYC).", "r²SCAN+rVV10 single point (18 atoms, 96 k-points): 13 s on 16 vCPUs (AMD EPYC).", "r²SCAN+rVV10 relaxation (18 atoms, 20 k-points, 5 steps): 13 s on 16 vCPUs (AMD EPYC).", "r²SCAN+rVV10 single point with band energies, 3 runs (18 atoms, 75 k-points): from 14 s (bands at 53 k-points) to 21 s (bands at 85 k-points) on 16 vCPUs (AMD EPYC), summing to 49 s.", "Together these used 22 vCPU-minutes."]}}